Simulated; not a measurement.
{"formula": "Rb2K5Au5O2", "space_group": "Immm", "property": "relaxed structure and formation energy", "method": {"name": "r²SCAN", "program": "our DFT code", "known_error": "On alloys and other crystals with few anions or none in our tests, it missed measured formation enthalpies by 0.05 eV per atom and volumes by 1.5% on average. Its competing phases and elements may have used any of our builds. Put on one zero, their energies agreed within 0.13 meV per atom in nine of ten, but about one magnetic run in fifty ended in another state."}, "notes": ["A learned potential took the relaxation's first steps, and DFT finished it. No distortion of lower symmetry was looked for, except any that an order of spins or orbitals brings, so the crystal may be unstable against one.", "The values with spin–orbit coupling rest on a further run, with no atom moved. All the others leave it out. In our tests on six compounds, our DFT code and VASP differed by 0.01 eV per atom on average in the coupling's effect on the formation energy.", "The hull is built from a list of measured and predicted phases of these elements, in the same method. Most of those were relaxed by a learned potential and then loosely by DFT, which in a few left the potential's cell as it was.", "In our tests the cohesive energies of 22 transition metals missed by 0.4 eV per atom on average, and a compound carries its elements' errors in proportion.", "A label such as K1 counts that element's sites, in the structure's order.", "The formation energy is relative to bcc Rb, bcc K, fcc Au and O₂ molecules.", "Our list of phases has no other structure of this formula, so none was compared.", "In an intermetallic compound, boride, carbide or silicide of a transition metal, the gap in r²SCAN can be too wide as well as too narrow.", "With spin–orbit coupling a gap in r²SCAN is usually too narrow, so it needn't be nearer the real one than the gap without."], "structure": {"cell": {"a": 5.578, "b": 9.077, "c": 15.9}, "sites": [["Rb", "4g", 0, 0.2839, 0], ["K", "2b", 0, 0.5, 0.5], ["K", "8l", 0, 0.2195, 0.3349], ["Au", "2c", 0.5, 0.5, 0], ["Au", "4i", 0, 0, 0.1608], ["Au", "4j", 0.5, 0, 0.2963], ["O", "4h", 0, 0.2215, 0.5]], "relaxed_in": "r²SCAN", "before_relaxation": {"source": "a calculated one, made by putting other elements into a structure from the Materials Project or the Crystallography Open Database and relaxing it with the learned potential PET-OMat", "space_group": "Immm", "cell": {"a": 5.709, "b": 9.219, "c": 16.273}, "sites": [["Rb", "4g", 0, 0.2848, 0], ["K", "2b", 0, 0.5, 0.5], ["K", "8l", 0, 0.218, 0.3351], ["Au", "2c", 0.5, 0.5, 0], ["Au", "4i", 0, 0, 0.1565], ["Au", "4j", 0.5, 0, 0.2964], ["O", "4h", 0, 0.22, 0.5]]}}, "values": {"formation_energy_eV_per_atom": -0.674, "energy_above_hull_meV_per_atom": 27, "cohesive_energy_eV_per_atom": 2.71, "band_gap_eV": 0.81, "gap_is_direct": false, "least_direct_gap_eV": 0.86, "density_g_per_cm3": 5.71, "volume_Å3_per_atom": 28.75, "magnetic_order": "none", "formation_energy_with_spin_orbit_eV_per_atom": -0.639, "band_gap_with_spin_orbit_eV": 0.7, "least_direct_gap_with_spin_orbit_eV": 0.75, "dimensions_of_bonding": 3, "is_polar": false, "nearest_neighbours_Å": {"Au–O": 2.01, "K–O": 2.53, "Rb–O": 2.79, "K–Au": 3.29}, "neighbours": {"Rb": "2 O at 2.79 Å (178° apart), 6 Au (2 at 3.41, 2 at 3.63 and 2 at 3.79 Å) and 6 K (2 at 3.80 and 4 at 3.83 Å)", "K1": "2 O at 2.53 Å (180° apart), 4 K at 3.66 Å, 4 Au at 3.78 Å and 4 Rb at 3.80 Å", "K2": "1 O at 2.62 Å, 7 Au at 3.29 to 3.78 Å and 1 K at 3.66 Å", "Au1": "2 O at 2.01 Å (180° apart)", "Au2": "8 K (2 at 3.41 and 6 at 3.78 Å), 2 Au at 3.52 Å and 2 Rb at 3.63 Å [cuboctahedron]", "Au3": "6 K (2 at 3.29 and 4 at 3.48 Å), 2 Au at 3.52 Å and 2 Rb at 3.79 Å", "O": "1 Au at 2.01 Å, 3 K (1 at 2.53 and 2 at 2.62 Å) and 2 Rb at 2.79 Å [OAuK₃Rb₂ octahedron]"}, "shortest_distances_of_other_pairs_Å": {"Rb–Rb": 3.92}, "lowest_mixture_of_other_formulas": [{"formula": "Rb2Au3", "space_group": "Immm", "share_of_atoms": 0.357, "formation_energy_eV_per_atom": -0.341, "structure_is_from": "the Materials Project"}, {"formula": "K2O", "space_group": "Fm-3m", "share_of_atoms": 0.343, "formation_energy_eV_per_atom": -1.167, "structure_is_from": "the Materials Project"}, {"formula": "K2Au3", "space_group": "Immm", "share_of_atoms": 0.214, "formation_energy_eV_per_atom": -0.369, "structure_is_from": "the Materials Project"}, {"formula": "K3AuO2", "space_group": "P4_12_12", "share_of_atoms": 0.086, "formation_energy_eV_per_atom": -1.164, "structure_is_by_analogy": true}], "energy_above_that_mixture_meV_per_atom": 27}, "notes_on_the_results": {"notes": ["No moments survive from a start with parallel spins.", "The band gap is indirect, from the zone-boundary point k = (0, 0.5, 0.5) to the zone-boundary point k = (0, 0, 1). The least direct gap lies at the zone-boundary point k = (0, 0, 1). Here k is in the reciprocal axes of the conventional cell."]}, "run_times": {"relaxation_and_ground_state": ["The learned potential PET-MAD, first guess at the structure, which DFT may not use (14 atoms): 18 s on 4 vCPUs (AMD EPYC).", "Our DFT code, r²SCAN single point, 3 runs (14 atoms): from 15 s (45 k-points) to 27 s (96 k-points) on 4 vCPUs (Intel Xeon 6975P-C), summing to 65 s.", "Our DFT code, r²SCAN relaxation (14 atoms, 48 k-points, 5 steps): 37 s on 4 vCPUs (Intel Xeon 6975P-C).", "Our DFT code, r²SCAN single point with band energies, 2 runs (14 atoms, 72 k-points): 38 s (bands at 18 k-points) and 49 s (bands at 77 k-points) on 4 vCPUs (Intel Xeon).", "Our DFT code, r²SCAN+SOC single point with band energies (14 atoms, 45 k-points, bands at 11 k-points): 93 s on 4 vCPUs (Intel Xeon Platinum 8375C).", "Our DFT code, r²SCAN+SOC single point with band energies (14 atoms, 45 k-points, with a search for the band edges over many further k-points): 3 s on one H100 GPU.", "Together these used 20 vCPU-minutes and 3 s of an H100."]}}